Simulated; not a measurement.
{"formula": "LiSb(BO3)2", "space_group": "P2_1/c", "property": "electric field gradients and quadrupole couplings", "method": {"name": "r²SCAN", "program": "dft", "known_error": "In our tests on 74 crystals, 83 quadrupole couplings of various elements lay typically 10% from the measured ones, and within 25% four times in five, though small ones can be far off."}, "notes": ["The gradients are for atoms at rest. Vzz is the tensor's principal value of largest size. A coupling is the size of eQVzz/h, for the isotope's tabulated quadrupole moment Q (Stone, IAEA, INDC(NDS)-0833, 2021). A site's number counts its element's sites in the structure's order.", "Spin–orbit coupling is left out, which can move the gradients at and beside Sb. In our tests it moved some heavy elements' by next to nothing, and Bi's in Bi₂Se₃ by over half.", "The remaining notes are on the crystal's structure and ground state.", "The gap in r²SCAN is typically 20 to 30% too narrow, by our tests."], "caution": "Some of these results are doubtful; see the notes after them.", "structure": {"cell": {"a": 4.485, "b": 5.71, "c": 8.7, "beta": 117.87}, "sites": [["Li", "2a", 0, 0, 0], ["Sb", "2d", 0.5, 0, 0.5], ["B", "4e", 0.229, 0.1381, 0.7396], ["O", "4e", 0.0741, 0.6785, 0.9058], ["O", "4e", 0.264, 0.2027, 0.9004], ["O", "4e", 0.5014, 0.5491, 0.7742]], "relaxed_in": "r²SCAN", "starting_structure": "a calculated one from the Open Quantum Materials Database"}, "values": {"sites": {"Li": {"Vzz_1e21_V_per_m2": 0.157, "asymmetry": 0.54, "isotope": "7Li", "quadrupole_coupling_size_MHz": 0.152, "highest_NQR_line_MHz": 0.08}, "Sb": {"Vzz_1e21_V_per_m2": -2.51, "asymmetry": 0.96, "Vzz_axis": "at 55° to its shortest bond (to O)", "isotope": "121Sb", "quadrupole_coupling_size_MHz": 33.0, "highest_NQR_line_MHz": 8.79}, "B": {"Vzz_1e21_V_per_m2": 2.87, "asymmetry": 0.06, "isotope": "11B", "quadrupole_coupling_size_MHz": 2.82, "highest_NQR_line_MHz": 1.41}, "O1": {"Vzz_1e21_V_per_m2": -11.3, "asymmetry": 0.9, "isotope": "17O", "quadrupole_coupling_size_MHz": 7.02, "highest_NQR_line_MHz": 1.89}, "O2": {"Vzz_1e21_V_per_m2": -11.3, "asymmetry": 0.89, "isotope": "17O", "quadrupole_coupling_size_MHz": 6.98, "highest_NQR_line_MHz": 1.88}, "O3": {"Vzz_1e21_V_per_m2": 8.76, "asymmetry": 0.46, "isotope": "17O", "quadrupole_coupling_size_MHz": 5.42, "highest_NQR_line_MHz": 1.57}}}, "ground_state": {"method": "r²SCAN", "program": "dft", "energy_above_hull_meV_per_atom": 39, "magnetic_order": "none"}, "notes_on_the_results": {"notes": ["By Löwdin's projections, Sb's p orbital along the axis of Vzz holds 0.55 electrons, and the two across it 0.56 each on average. These counts move charge from anions to cations, so they compare only between sites with like neighbours, and to about 0.03 electron. In our tests an imbalance of under 0.2 electron followed the gradient poorly.", "Where the asymmetry is near 1, Vzz's sign and axis say little."]}, "run_times": {"this_property": ["r²SCAN single point with electric field gradients (20 atoms, 200 k-points): 11 s on 16 vCPUs (Intel Xeon).", "r²SCAN single point (20 atoms, 200 k-points): 11 s on 16 vCPUs (Intel Xeon).", "Together these used 5.9 vCPU-minutes."]}}